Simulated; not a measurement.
{"formula": "TbIrGe", "space_group": "Pnma", "property": "Bader charges", "method": {"name": "r²SCAN, with Bader's analysis of the density", "program": "our DFT code", "known_error": "In our tests on ten compounds of lanthanides with 4f in the core, our DFT code's charge on the lanthanide was 0.03 to 0.08 e higher than VASP's, and no other element's differed by more."}, "notes": ["A Bader charge is not an oxidation state: in a salt it's usually smaller, and in an alloy it also counts how the atoms share the space.", "Our own script averages the atoms' charges, and gives any maximum of the density on a bond between two like atoms of a non-metal or metalloid to those atoms.", "Electrons between the atoms, as in an electride, count as an atom's unless the density has a maximum there.", "The values leave out spin–orbit coupling.", "The remaining notes are on the crystal's structure and ground state.", "Tb is calculated as trivalent, with its 4f electrons held in the core, so their moment and levels are left out. Its PAW file is pslibrary's, regenerated with an added f projector that was set by agreement with VASP.", "The ground state's values with spin–orbit coupling are our DFT code's without it, plus the changes that VASP finds in r²SCAN, since our DFT code can't add it with our PAW files that hold 4f electrons in the core."], "values": {"mean_charges_e": {"Tb": 1.59, "Ir": -1.38, "Ge": -0.21}, "mean_basin_volumes_Å3": {"Tb": 16.0, "Ir": 23.4, "Ge": 16.8}}, "structure": {"cell": {"a": 6.904, "b": 4.307, "c": 7.563}, "sites": [["Tb", "4c", 0.002, 0.25, 0.1922], ["Ir", "4c", 0.1594, 0.25, 0.567], ["Ge", "4c", 0.294, 0.25, 0.8919]], "relaxed_in": "r²SCAN", "starting_structure": "a calculated one from the Materials Project"}, "ground_state": {"method": "r²SCAN", "program": "our DFT code", "energy_above_hull_meV_per_atom": 0, "magnetic_order_without_4f_moments": "none"}, "run_times": {"this_property": ["Our DFT code, r²SCAN single point with Bader charges (12 atoms, 400 k-points): 20 s on 16 vCPUs (AMD EPYC)."]}}